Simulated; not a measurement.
{"formula": "Mn3Pt12Si", "space_group": "P4/mmm", "property": "electric field gradients and quadrupole couplings", "method": {"name": "r²SCAN", "program": "dft", "known_error": "These runs use the DFT code's usual PAW data, as the ground state did."}, "notes": ["The gradients are for atoms at rest. Vzz is the tensor's principal value of largest size. A coupling is the size of eQVzz/h, for the isotope's tabulated quadrupole moment Q (Stone, IAEA, INDC(NDS)-0833, 2021). A site's number counts its element's sites in the structure's order.", "Spin–orbit coupling is left out, which can move the gradients at and beside Pt. In our tests it moved some heavy elements' by next to nothing, and Bi's in Bi₂Se₃ by over half.", "The gradients are those of the magnetic state, whose order, uneven filling of the orbitals or slight distortion can give a site a gradient or an asymmetry that the structure's symmetry forbids. Where it makes a site's atoms differ, the largest is given. An NQR line leaves out the hyperfine field of that order, which would split it.", "The remaining notes are on the crystal's structure and ground state.", "r²SCAN can give a metal moments that are too large, or that the real one lacks, and can choose the wrong order."], "caution": "Some of these results are doubtful; see the notes after them.", "structure": {"cell": {"a": 3.906, "c": 15.581}, "sites": [["Mn", "1a", 0, 0, 0], ["Mn", "2g", 0, 0, 0.2502], ["Pt", "1c", 0.5, 0.5, 0], ["Pt", "1d", 0.5, 0.5, 0.5], ["Pt", "2h", 0.5, 0.5, 0.2522], ["Pt", "4i", 0, 0.5, 0.1256], ["Pt", "4i", 0, 0.5, 0.3784], ["Si", "1b", 0, 0, 0.5]], "relaxed_in": "r²SCAN", "starting_structure": "a guess, made by putting other elements into a known structure and scaling its cell"}, "values": {"sites": {"Mn1": {"Vzz_1e21_V_per_m2": 0.02}, "Mn2": {"Vzz_1e21_V_per_m2": 0.17, "asymmetry": 0.0, "isotope": "55Mn", "quadrupole_coupling_size_MHz": 1.38, "highest_NQR_line_MHz": 0.415}, "Pt1": {"Vzz_1e21_V_per_m2": -2.45, "asymmetry": 0.0, "Vzz_axis": "along c"}, "Pt2": {"Vzz_1e21_V_per_m2": -17.5, "asymmetry": 0.0, "Vzz_axis": "along c"}, "Pt3": {"Vzz_1e21_V_per_m2": -3.07, "asymmetry": 0.0, "Vzz_axis": "along c"}, "Pt4": {"Vzz_1e21_V_per_m2": -3.24, "asymmetry": 0.03, "Vzz_axis": "at right angles to c"}, "Pt5": {"Vzz_1e21_V_per_m2": -11.0, "asymmetry": 0.03, "Vzz_axis": "at right angles to c"}, "Si": {"Vzz_1e21_V_per_m2": -0.33, "asymmetry": 0.0}}}, "ground_state": {"method": "r²SCAN", "program": "dft", "energy_above_hull_meV_per_atom": 71, "magnetic_order": "ferromagnetic", "kind_of_order_is_decided_in_this_method": false}, "notes_on_the_results": {"notes": ["At Pt1, a coarser mesh of k-points changes the gradient by 6%.", "By Löwdin's projections in the DFT code, Pt2's d orbitals hold 8.97 electrons, and dxy + dx²−y² − (dxz + dyz)/2 − dz² is +0.02, with z along the axis of Vzz; Pt4's d orbitals hold 9.01 electrons, and dxy + dx²−y² − (dxz + dyz)/2 − dz² is +0.09, with z along the axis of Vzz; Pt5's d orbitals hold 8.99 electrons, and dxy + dx²−y² − (dxz + dyz)/2 − dz² is +0.05, with z along the axis of Vzz. These counts move charge from anions to cations, so they compare only between sites with like neighbours, and to about 0.03 electron. A positive imbalance makes Vzz more positive, but uneven p orbitals, which aren't counted, often outweigh it.", "The gradient at Pt1, Pt2, Pt3, Pt4 and Pt5 is what is left of large parts that cancel.", "At Mn1, Mn2 and Si, a coarser mesh of k-points may change the gradient by up to a quarter, or by 0.04 × 10²¹ V/m² where it is small.", "We haven't compared a gradient at Pt1, Pt2, Pt3, Pt4 and Pt5 with measurement, so the known error doesn't cover it.", "At Mn1 the asymmetry comes out as 0.00, and 55Mn's coupling and highest NQR line as 0.13 and 0.039 MHz. Only Vzz is given as a value, and it shows only that the gradient is near zero, since in a metal so small a one may be mostly the k-mesh's noise.", "The remaining notes are on the crystal's structure and ground state.", "The magnetic order is undecided, since the lowest states are too close to rank with confidence."]}, "run_times": {"this_property": ["r²SCAN single point with electric field gradients (16 atoms, 768 k-points, spin-polarised): 3.1 min on 16 vCPUs (Intel Xeon).", "r²SCAN single point with electric field gradients on a coarser k-mesh as a check (16 atoms, 392 k-points, spin-polarised): 3.9 min on 4 vCPUs (Intel Xeon).", "r²SCAN single point (16 atoms, 1,152 k-points, spin-polarised): 63 s on 16 vCPUs (AMD EPYC).", "Together these used 82 vCPU-minutes."]}}